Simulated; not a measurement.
{"material": "amorphous Si₇₉Al₂₁ oxynitride with 78% N", "family": "silicate glasses and oxynitrides", "design": {"base": "Si", "second": "Al", "second_percent": 21, "third": null, "third_percent": 0, "fourth": null, "fourth_percent": 0, "nitrogen": 78}, "nominal_atomic_percent": {"Al": 8.89, "N": 45.0, "O": 12.69, "Si": 33.43}, "method": "One cell of this glass, which learned potentials quenched from the melt and DFT then relaxed. One cell's values scatter about the glass's. Springs kept the hot anions from pairing. So fast a quench leaves more disorder than a real glass has, and the composition may really crystallise or unmix. VASP then calculated the cells in r²SCAN+rVV10 at one k-point, without spin. A cell counts as relaxed if no force is over 0.15 eV/Å. A learned potential proposes how the ions follow a strain or a field, and directions in which it slides are pinned. That can leave one cell's modulus a fifth too high. The moduli are Voigt's averages, an upper bound. Neighbours are counted within 1.32 times the cation's usual distance to its three nearest anions, and their means are over the cations. The mean bond length averages each kind of bond's median. The formation energy is from the elements' crystals and molecules, whose runs had their own cutoff and k-meshes, with no correction. The electrons' responses are plain r²SCAN's. The spectrum is of independent electrons on a finer mesh, with the empty bands raised by HSE06's shift. Tauc's line is fitted where α is 30,000 to 200,000 per cm, and no gap is given where it ends well below the cells' lowest transitions. The index is at 633 nm, from ε∞ in a finite field, with that spectrum's dispersion.", "check_against_measurements": {"summary": "Against measurements on dense films and bulk glasses of oxides and oxynitrides, this method's mean error, and its root-mean-square error in a change, were: density 1% low and 5% (45 cases); Young's modulus 18% low and 21% (29 cases); index 1% high and 3% (34 cases); dielectric constant κ 3% low and 37% (76 cases); Tauc gap 13% low and 23% (31 cases, and 1 with no value). Over amorphous materials of all sorts, they were 1% high and 2% for 50 bond lengths, and 1% high and 13% for 53 coordination numbers. No formation energy or thermal conductivity was compared.", "properties": {"density": {"bar": "met", "least_change_taken_as_resolved": "12%"}, "Young's modulus": {"bar": "missed, with an error in a change of 21% (23% among films), against a bar of 11% and 64% for predicting no change", "least_change_taken_as_resolved": "26%"}, "refractive index": {"bar": "missed, with an error in a change of 4.1% among films, against a bar of 3.5% and 19% for predicting no change", "least_change_taken_as_resolved": "7%"}, "dielectric constant κ": {"bar": "missed, with an error in a change of 37% (45% among films), against a bar of 15% and 90% for predicting no change", "least_change_taken_as_resolved": "45%"}, "Tauc gap": {"bar": "missed, with an error in a change of 23%, against a bar of 9% and 39% for predicting no change", "least_change_taken_as_resolved": "26%"}, "mean bond length": {"bar": "missed, with an error in a change of 2.7% among films, against a bar of 2% and 22% for predicting no change", "least_change_taken_as_resolved": "4%"}, "mean coordination number": {"bar": "missed, with an error in a change of 13% (15% among films), against a bar of 10% and 69% for predicting no change", "least_change_taken_as_resolved": "17%"}}}, "atoms_in_the_cell": {"Al": 9, "N": 45, "O": 12, "Si": 33}, "density_g_per_cm3": 3.051, "youngs_modulus_gpa": 226.673, "mean_coordination": 3.905, "mean_bond_length_angstrom": 1.748, "formation_energy_ev_per_atom": -1.485, "bulk_modulus_gpa": 153.611, "shear_modulus_gpa": 90.376, "hse06_gap_between_levels_at_gamma_ev": 0.341, "failures": ["It gave no response to a field. Its gap in r²SCAN is under 0.25 eV, which is too narrow for a finite field."], "structure_from_the_learned_potential": {"cubic_cell_side_angstrom": 10.282, "positions_angstrom": {"Al": [[7.444, 1.489, 0.861], [3.424, 7.625, 1.891], [0.226, 6.423, 8.796], [8.872, 4.388, 8.238], [7.993, 8.986, 9.475], [2.442, 2.009, 5.689], [6.506, 5.941, 4.391], [0.842, 9.281, 4.089], [10.214, 2.272, 3.85]], "N": [[8.837, 0.91, 1.831], [0.327, 8.883, 5.841], [5.224, 4.541, 4.451], [8.931, 6.09, 7.333], [3.094, 8.296, 6.309], [8.38, 2.536, 4.034], [6.095, 1.791, 5.19], [8.879, 4.931, 10.057], [4.124, 3.717, 1.805], [6.485, 6.53, 0.81], [9.987, 8.802, 2.744], [3.704, 0.979, 1.572], [5.445, 3.572, 7.21], [10.241, 4.03, 3.2], [10.057, 2.45, 0.072], [3.437, 4.195, 9.267], [6.562, 7.537, 3.482], [0.367, 0.135, 10.236], [6.992, 7.608, 8.691], [7.177, 0.293, 9.826], [0.164, 7.643, 10.27], [3.571, 5.677, 6.408], [7.539, 10.093, 3.785], [6.109, 0.966, 7.455], [8.326, 2.967, 7.152], [0.603, 4.437, 8.696], [2.496, 8.854, 0.798], [7.774, 8.306, 5.955], [5.219, 9.443, 5.139], [8.312, 5.37, 4.601], [2.172, 3.603, 6.54], [3.515, 0.88, 6.651], [3.303, 2.264, 4.057], [2.514, 4.805, 3.881], [1.643, 7.048, 7.88], [1.748, 9.605, 8.34], [1.493, 4.499, 1.07], [1.026, 1.295, 2.678], [5.539, 2.417, 9.942], [2.549, 9.903, 4.047], [4.261, 0.052, 9.306], [6.212, 6.182, 6.258], [2.01, 1.935, 8.682], [6.285, 1.851, 2.233], [4.964, 8.683, 1.375]], "O": [[8.964, 6.447, 1.893], [4.386, 7.031, 8.714], [0.711, 5.729, 5.532], [1.136, 6.648, 2.545], [9.191, 8.994, 8.145], [8.721, 0.519, 6.297], [6.042, 5.044, 9.195], [3.579, 6.154, 1.004], [3.639, 7.575, 3.65], [7.573, 4.419, 2.18], [0.48, 1.846, 5.576], [7.752, 8.762, 1.318]], "Si": [[3.912, 9.796, 0.653], [9.419, 5.785, 5.727], [6.681, 2.423, 6.705], [3.325, 6.978, 7.456], [2.728, 1.025, 3.019], [5.085, 3.759, 8.896], [3.177, 4.654, 0.666], [1.256, 8.994, 9.951], [10.223, 7.438, 1.712], [5.82, 6.651, 9.471], [7.338, 7.075, 7.11], [6.36, 7.909, 1.824], [1.556, 8.542, 7.005], [6.738, 8.82, 4.607], [3.667, 8.752, 4.755], [0.413, 1.394, 9.049], [1.245, 4.992, 2.733], [3.921, 3.83, 3.553], [2.117, 3.607, 8.237], [9.076, 9.24, 6.549], [0.084, 1.191, 1.255], [7.895, 5.564, 1.047], [8.58, 4.116, 3.46], [0.148, 4.091, 0.068], [5.086, 4.917, 6.145], [7.028, 1.528, 3.775], [4.885, 2.248, 1.368], [5.785, 0.835, 9.091], [2.979, 0.543, 8.233], [2.226, 5.001, 5.572], [5.121, 0.62, 6.066], [9.579, 1.757, 6.884], [8.556, 9.686, 2.48]]}}, "structure_relaxed_by_dft": {"cubic_cell_side_angstrom": 10.272, "positions_angstrom": {"Al": [[7.394, 1.541, 0.822], [3.407, 7.62, 1.904], [0.184, 6.416, 8.785], [8.843, 4.396, 8.225], [7.997, 8.963, 9.475], [2.456, 2.02, 5.708], [6.506, 5.93, 4.395], [0.835, 9.355, 4.035], [10.245, 2.288, 3.885]], "N": [[8.791, 0.914, 1.8], [0.346, 8.912, 5.802], [5.223, 4.542, 4.453], [8.918, 6.09, 7.324], [3.105, 8.275, 6.306], [8.392, 2.489, 3.952], [6.104, 1.774, 5.18], [8.89, 4.962, 10.022], [4.122, 3.731, 1.807], [6.472, 6.504, 0.818], [9.963, 8.798, 2.72], [3.679, 0.991, 1.572], [5.419, 3.567, 7.207], [10.254, 4.025, 3.231], [10.079, 2.468, 0.107], [3.447, 4.185, 9.274], [6.572, 7.514, 3.475], [0.352, 0.144, 10.227], [6.971, 7.616, 8.686], [7.214, 0.313, 9.779], [0.161, 7.622, 10.261], [3.554, 5.683, 6.395], [7.518, 10.067, 3.754], [6.076, 0.984, 7.455], [8.305, 2.985, 7.132], [0.612, 4.434, 8.675], [2.478, 8.856, 0.814], [7.791, 8.288, 5.94], [5.23, 9.409, 5.145], [8.289, 5.335, 4.586], [2.227, 3.627, 6.554], [3.507, 0.843, 6.64], [3.29, 2.275, 4.06], [2.516, 4.805, 3.879], [1.621, 7.041, 7.856], [1.752, 9.574, 8.345], [1.49, 4.513, 1.074], [0.992, 1.226, 2.731], [5.57, 2.414, 9.956], [2.583, 9.88, 4.032], [4.256, 0.046, 9.313], [6.2, 6.186, 6.256], [2.004, 1.926, 8.673], [6.251, 1.833, 2.233], [4.952, 8.687, 1.399]], "O": [[8.961, 6.424, 1.902], [4.379, 7.005, 8.719], [0.692, 5.708, 5.531], [1.144, 6.657, 2.557], [9.203, 8.965, 8.137], [8.724, 0.523, 6.301], [6.071, 5.029, 9.177], [3.58, 6.169, 0.994], [3.64, 7.533, 3.656], [7.607, 4.363, 2.123], [0.494, 1.9, 5.609], [7.736, 8.742, 1.265]], "Si": [[3.898, 9.791, 0.67], [9.387, 5.782, 5.713], [6.661, 2.434, 6.695], [3.315, 6.973, 7.476], [2.728, 1.018, 3.031], [5.094, 3.756, 8.9], [3.174, 4.666, 0.674], [1.233, 8.978, 9.957], [10.214, 7.426, 1.715], [5.825, 6.634, 9.47], [7.33, 7.079, 7.111], [6.346, 7.887, 1.822], [1.545, 8.542, 6.979], [6.749, 8.791, 4.604], [3.683, 8.73, 4.738], [0.388, 1.424, 9.05], [1.25, 5.003, 2.731], [3.926, 3.837, 3.55], [2.125, 3.611, 8.256], [9.088, 9.232, 6.538], [0.076, 1.198, 1.27], [7.896, 5.557, 1.028], [8.584, 4.111, 3.428], [0.156, 4.11, 0.058], [5.089, 4.912, 6.145], [7.005, 1.495, 3.754], [4.859, 2.257, 1.37], [5.78, 0.823, 9.092], [2.977, 0.531, 8.242], [2.202, 5.009, 5.553], [5.126, 0.597, 6.054], [9.559, 1.774, 6.901], [8.525, 9.655, 2.446]]}}, "run_times": ["melt and quench on the learned potential PET-MAD-S 1.6 (with VASP's single points, to correct its pressure), 6 runs (97 to 104 atoms): 2,746 to 5,376 s each on 4 vCPUs (AMD EPYC, Intel Xeon).", "r²SCAN+rVV10 relaxation in VASP, 6 runs (97 to 104 atoms): 244 to 735 s each on 16 vCPUs (AMD EPYC).", "r²SCAN response to a field in VASP, 3 runs (99 to 104 atoms): 413 to 783 s each on 16 vCPUs (AMD EPYC, Intel Xeon).", "r²SCAN+rVV10 force constants in VASP, 3 runs (99 to 104 atoms): 445 to 801 s each on 16 vCPUs (AMD EPYC).", "r²SCAN+rVV10 elastic constants in VASP, 6 runs (97 to 104 atoms): 750 to 3,866 s each on 16 vCPUs (AMD EPYC).", "HSE06 levels in VASP, 4 runs (99 to 104 atoms): 73 to 2,013 s each on 16 vCPUs (AMD EPYC, Intel Xeon).", "r²SCAN optical spectrum in VASP, 4 runs (99 to 104 atoms): 345 to 750 s each on 16 vCPUs (AMD EPYC, Intel Xeon).", "r²SCAN response to a field in VASP, with no result: 80 s on 16 vCPUs (AMD EPYC)."]}